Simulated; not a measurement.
{"formula": "HfZrO4", "space_group": "P2_1", "property": "point defect", "of": {"defect": "Zr vacancy"}, "method": {"name": "r²SCAN supercell at one k-point, searched from several starting structures in PBEsol, corrected for its size, and set against HSE06's band edges, with the energies of the states that are stable or nearly so from a larger supercell of 192 atoms", "program": "VASP 6.6.1, with our DFT code for the band edges and the permittivity, and pydefect 0.10.1 for the correction", "known_error": "This sort of defect wasn't checked systematically, but donors' levels deeper than 0.1 eV were 0.4 eV from measured ones on average, and anion vacancies' 0.6 eV, and localised holes were up to 0.8 eV too deep; formation energies were 0.5 eV off for Schottky and Frenkel pairs, nearly all in halides, and a like calculation of neutral oxygen vacancies was 0.8 eV off; those tests had no larger supercell."}, "notes": ["Charges from +4 to −4 were calculated, in a supercell of 96 atoms whose images lie 10.5 Å apart. There, at one mean-value k-point, away from Γ, VASP relaxed 98 defect structures with PBEsol, and then, with r²SCAN, the best at each charge that the defect held. A relaxation stops, often at its first step in the second functional, once it is predicted to gain under 4 meV more in the first or 8 meV in the second, and that gain is counted. One that runs out of steps may have up to 50 meV left. The size correction (after Kumagai and Oba) uses a static permittivity of 20 to 26 by axis.", "At a charge of −2 or above, the vacancy's holes can bond the anions around it in many ways. So further starting structures brought those anions together, or moved one towards the empty site. The most promising new structures, if any, were also relaxed in r²SCAN, and count where it finds them clearly lower. A still lower one isn't ruled out.", "The remaining notes are on the crystal's structure and ground state.", "The gap in r²SCAN is typically 20 to 30% too narrow, by our tests."], "caution": "Some of these results are doubtful; see the notes after them.", "values": {"host_band_gap_eV": 5.71, "stable_charges": null, "transition_levels": [{"charges": "+2/+1", "above_valence_band_eV": null, "below_conduction_band_eV": null}, {"charges": "+1/0", "above_valence_band_eV": 1.06, "below_conduction_band_eV": 4.65}, {"charges": "0/-1", "above_valence_band_eV": 1.36, "below_conduction_band_eV": 4.34}, {"charges": "-1/-2", "above_valence_band_eV": 1.71, "below_conduction_band_eV": 4.0}, {"charges": "-2/-3", "above_valence_band_eV": 1.74, "below_conduction_band_eV": 3.97}, {"charges": "-3/-4", "above_valence_band_eV": 1.84, "below_conduction_band_eV": 3.86, "kind": "hole localised at the defect"}], "formation_energy_with_fermi_level_at_valence_band_top_eV": {"+2": null, "+1": 5.74, "0": 6.79, "-1": 8.15, "-2": 9.87, "-3": 11.6, "-4": 13.45}, "formation_energy_with_fermi_level_in_mid_gap_eV": 2.03, "growth_for_these_energies": {"favours_the_defect": "most", "chemical_potentials_from_elements_at_0_K_eV": {"Zr": -9.03}, "in_equilibrium_with": ["the phases into which the crystal would decompose, in its place", "O₂ gas at 1000 K and 1 bar", "solid ZrO₂ from the Materials Project"]}, "opposite_growth": {"chemical_potentials_from_elements_at_0_K_eV": {"Zr": -0.4}, "in_equilibrium_with": ["the phases into which the crystal would decompose, in its place", "solid ZrO₂ from the Materials Project", "solid ZrO (structure by analogy)"], "adds_to_formation_energy_eV": 8.63}, "unpaired_electrons": {"+2": 0, "+1": 1, "0": 0, "-1": 1, "-2": 0, "-3": 1, "-4": 0}, "capture_of_a_carrier": {"charge_before": -3, "captures": "electron", "zero_phonon_line_eV": 3.86, "relaxation_energy_eV": 1.51, "mean_phonon_energy_meV": 56, "huang_rhys_factor": 27.2, "classical_barrier_to_nonradiative_capture_eV": 0.91, "emission_peak_if_radiative_eV": 2.35, "emission_width_at_300_K_eV": 0.77}}, "structure": {"cell": {"a": 5.051, "b": 5.078, "c": 5.267, "beta": 90.03}, "sites": [["Hf", "2a", 0.2324, 0, 0.032], ["Zr", "2a", 0.2341, 0.5011, 0.4687], ["O", "2a", 0.0367, 0.2498, 0.7327], ["O", "2a", 0.0386, 0.7501, 0.7709], ["O", "2a", 0.428, 0.1387, 0.3662], ["O", "2a", 0.4338, 0.6433, 0.133]], "relaxed_in": "r²SCAN", "starting_structure": "an ordered model of a disordered alloy, made by putting other elements into a structure from the Materials Project or the Crystallography Open Database and relaxing it with the learned potential PET-OMat"}, "ground_state": {"method": "r²SCAN", "program": "our DFT code", "energy_above_hull_meV_per_atom": 19, "magnetic_order": "none"}, "notes_on_the_results": {"notes": ["Aligned by the mean electrostatic potential, HSE06's valence-band top lies 0.72 eV below r²SCAN's, and its conduction-band bottom 0.42 eV above r²SCAN's, whose gap is 4.57 eV with the supercell's settings. These values leave out spin–orbit coupling, which narrows the ground state's gap by 0.03 eV. Unless it is said below, a deep level stays put while those edges move, so its depth changes by that edge's shift.", "With r²SCAN, VASP also relaxed the states that are stable or nearly so in a larger supercell, of 192 atoms whose images lie 14.3 Å apart, and corrected them likewise. That changed their energies by +0.28 eV at +3, +0.10 eV at +2, +0.04 eV at +1, +0.02 eV at 0, +0.03 eV at −1, +0.06 eV at −2, +0.04 eV at −3, −0.01 eV at −3 with the hole trapped and +0.10 eV at −4. The results include those changes, while the structures, the relaxation that follows a capture and the energy of any state that wasn't run there are the first cell's. Counting from the valence-band top, the first cell alone gave (+4/+3) at 0.11 eV; (+3/+1) at 0.87 eV; (+1/0) at 1.07 eV; (0/−1) at 1.35 eV; (−1/−2) at 1.68 eV; (−2/−4) at 1.77 eV. Not all of that is settled. A still larger cell might move (+3/+1) and (−3/−4) by up to as much again, either way.", "Not every state passed its checks in the larger supercell: at a charge of +4, a filled level lies too near an empty one there to be sure that it holds its electrons. So that cell gives no settled energy at a charge of +4. Any figure for that charge is only rough, and takes its change from the nearest states that passed, as +0.28 eV at +4. That leaves the list of stable charges and the level (+4/+3) unsettled.", "At so high a charge as +3, a cell of twice the volume isn't known to be more accurate than the first, so what rests on its change there is less sure.", "At the level (−3/−4) the hole is localised on a single O (one with 1 Hf and 1 Zr neighbours). Its energy is taken from the orbital that it empties, in the distorted cell with that orbital filled, since r²SCAN would spread it out, and moves with the valence-band top from r²SCAN to HSE06.", "At a charge of −4, its 7 nearest O (at first 2.04 to 2.26 Å away) move by 0.1 to 0.4 Å outwards. At a charge of −2, one O atom nearby moves 1.0 Å, and then has 1 O at 1.50 Å, while one other O atom moves 0.6 Å away from the site. At a charge of −1, with one unpaired electron and 87% of the atoms' spin on two O, one O atom nearby moves 1.2 Å, and then has 1 O at 1.36 Å, while one other O atom moves 0.6 Å away from the site. At a charge of 0, one O atom nearby moves 1.8 Å, and then has 2 O at 1.49 Å. At a charge of +1, with one unpaired electron and 80% of the atoms' spin on three O, one O atom nearby moves 1.8 Å, and then has 2 O at 1.38 Å. At a charge of −3 the defect has the localised hole. 66% of its orbital is on one O, with 15% on another O nearby. The first O's bond to Zr, of 1.95 Å, lengthens by 0.19 Å, and its bond to Hf, of 1.98 Å, lengthens by 0.10 Å. The O moves 0.25 Å relative to those neighbours.", "At a charge of +2 it or the atoms near it can rearrange, but the best such structure that was found seems to miss being stable by 0.21 eV (which isn't settled) where it comes nearest: one O atom nearby moves 2.6 Å, into the empty site, and then has 2 O at 1.37 to 1.40 Å.", "These energies put the crystal 19 meV per atom above its competing phases of other formulas, which is within the functional's error, so it is taken as level with them, which narrows the chemical potentials' range or fixes them.", "At a charge of −3 the defect can capture an electron from the conduction-band bottom, which frees 3.86 eV. The atoms then move, by 3.1 amu^½ Å in mass-weighted distance, and give 1.51 eV to phonons, so the emission peaks at 2.35 eV. Of that relaxation, 0.39 eV is the correction for the cell's size, mostly for the ions' polarisation beyond it. The motion and its forces are only those within the cell. By the forces that set off that motion, the phonons' mean energy is 56 meV, and so the Huang–Rhys factor is 27. That makes the band 0.68 eV wide at half its height in the cold, and 0.77 eV at 300 K. The two states' parabolas cross 0.91 eV up, which is the classical barrier to capture without light. Any error in HSE06's gap passes into these energies. Stiff modes rule the phonons' mean energy, so the Huang–Rhys factor is a lower bound. The electron is taken from its band's edge, though by this method it first traps itself in this crystal, by 0.38 eV, which would lower the zero-phonon line by as much. In our tests in GaN, this method's emission peaks were 0.15 to 0.9 eV too low.", "This method gives each carrier all of its band edge's move from r²SCAN to HSE06, or none of it, though a carrier may really take a part. Carriers that several atoms near the defect share, or that spread widely only in the larger supercell, are given none, which may leave the calculated state too low at a charge of +4, +3, +2, +1 and −1. So the energy at a charge of +4 or +2 turns on that, and isn't settled. That leaves the same results unsettled.", "At a charge of +3, but for the move of the valence-band top to HSE06's, holes are bound hardly more deeply than in the perfect crystal, if at all, and may lie on the host. So that charge isn't counted. The closed shell at a charge of +2 came out unstable beside a stable open one, from whose structure it wasn't started. So a lower form or spin of it may have been missed, and its energy and levels aren't settled. By this method a hole also traps itself in the perfect crystal, by 0.58 eV, so no more than the rest of its depth binds it to the defect. Whether a charge more positive than +2 is stable isn't known, since that turns on an energy that this method can't give.", "These numbers aren't settled, and are only for information. The charges that came out stable are +4, +3, +1, 0, −1, −2, −3 and −4. With the Fermi level at the valence-band top, the formation energy came out at 4.12 eV at a charge of +4, 4.23 eV at +3 and 5.20 eV at +2. Counted from the valence-band top, the runs put the level (+4/+3) at 0.11 eV and the level (+3/+1) at 0.75 eV.", "O₂ is taken as no richer than at 1000 K and 1 bar, and all else is at 0 K. With the Fermi level less than 2.34 eV below the conduction-band bottom its energy is below zero, so it would form until it had pushed the Fermi level back.", "The size correction reaches 2.4 eV in the first supercell, so the energy at a charge of −4 is less sure. By this method, the last hole at a charge of +2 is bound hardly more deeply, if at all, than one that traps itself in the perfect crystal, which gains 0.58 eV with its self-interaction avoided. So it may belong or pass to the host, and that charge may not be stable. The charges −2 and −3 are stable by 0.05 eV at most, which is within this method's error, so they may not all be stable. Only the nearest neighbours are listed, so longer bonds may be left out. HSE06 often makes so wide a gap too narrow, by a few tenths of an eV or, in the widest, by over 2 eV, so levels may lie further from one edge or both than is given, and one just inside the true gap may be missed. The edges' error also passes into the formation energies of charged states, and of those with a shallow or localised carrier."]}, "run_times": {"this_property": ["Our DFT code, r²SCAN single point (12 atoms, 90 k-points): 17 s on 4 vCPUs (Intel Xeon Platinum 8488C).", "Our DFT code, HSE06 single point with band energies (12 atoms, 36 k-points, bands at 9 k-points): 2.0 min on 16 vCPUs (AMD EPYC).", "Our DFT code, r²SCAN single point with band energies (12 atoms, 128 k-points, bands at 4 k-points): 21 s on 4 vCPUs (Intel Xeon).", "Our DFT code, r²SCAN DFPT Γ-point phonons, permittivity and Born charges with their ground state (12 atoms, 90 k-points, further k-points of its own for the field's response): 1.8 min on 4 vCPUs (Intel Xeon 6975P-C).", "pydefect, finite-size charge corrections, 111 runs: 2 to 5 s each on 4 vCPUs, summing to 5.0 min.", "Its runs, timed or not, include those on the perfect crystal, and any on an element, but not those behind its hull of competing phases."]}}